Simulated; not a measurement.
{"formula": "Pd3Pt3In2", "space_group": "Pmmm", "property": "orbital make-up of the electronic states", "method": {"name": "r²SCAN, with Löwdin's projections of the states", "program": "our DFT code", "known_error": "In our tests on 61 crystals, our DFT code and VASP agreed within 0.05 eV on a centre and 1 point on a share nine times in ten, but another choice of orbitals often changes a share by 10 to 60% of itself, and typically moves a centre by 0.1 eV, or by 0.3 for an early metal's d and 0.7 for a metal's p."}, "notes": ["Our DFT code projects the states on free atoms' orbitals, made orthogonal by Löwdin's method, and our own script averages over energy, so counts and shares are approximate.", "A shell's centre is the mean energy of the middle 80% of its filled states, over all its element's atoms, and its marks are the means around their 10% and 90% points. Its count includes its share of the bonds, so a formally empty shell has one too.", "Energies are from the Fermi level, and states are counted down to −12 eV, or −17 for In 5s and In 5p. A shell may have gaps between its marks, so its centre is a mean and needn't be a level. Weight in a distant band can pull a mark far out, and the centre too.", "Densities of states are of both spins, and are converged to about 5%, except beside narrow peaks and in dips. Those at the Fermi level are averaged over about 0.1 eV, so beside a steep edge they take in its tail.", "The rest of the states lies in shells that aren't named, such as most elements' outer s, or in no orbital, as between the atoms. Most metals' empty p shells aren't projected on, so their neighbours' counts and shares take in part of that weight.", "These states are calculated without spin–orbit coupling, which would split In 5p and Pt 5d."], "values": {"filled_shells": {"Pd 4d": {"electrons_per_atom": 9.3, "centre_eV": -2.66, "lower_mark_eV": -4.7, "upper_mark_eV": -0.9}, "Pt 5d": {"electrons_per_atom": 9.0, "centre_eV": -2.85, "lower_mark_eV": -4.9, "upper_mark_eV": -0.8}, "In 5s": {"electrons_per_atom": 1.1, "centre_eV": -6.15, "lower_mark_eV": -8.4, "upper_mark_eV": -0.5}, "In 5p": {"electrons_per_atom": 2.0, "centre_eV": -4.14, "lower_mark_eV": -6.7, "upper_mark_eV": -1.4}}, "states_at_the_fermi_level_per_eV_per_atom": 0.76, "mean_states_per_eV_per_atom_in_ranges_from_the_fermi_level": {"−1.5 to 0 eV": 1.17, "−0.3 to 0 eV": 1.01, "0 to 0.3 eV": 0.54, "0 to 1.5 eV": 0.26}, "shares_at_the_fermi_level_percent": {"Pt 5d": 43, "Pd 4d": 37, "In 5s": 6, "In 5p": 4, "the rest": 11}, "states_at_the_fermi_level_per_eV_per_atom_of_its_element": {"Pd 4d": 0.74, "Pt 5d": 0.87, "In 5s": 0.18, "In 5p": 0.12}}, "structure": {"cell": {"a": 4.001, "b": 4.049, "c": 7.937}, "sites": [["Pd", "1a", 0, 0, 0], ["Pd", "1c", 0, 0, 0.5], ["Pd", "1f", 0.5, 0.5, 0], ["Pt", "1h", 0.5, 0.5, 0.5], ["Pt", "2r", 0, 0.5, 0.2507], ["In", "2s", 0.5, 0, 0.2478]], "relaxed_in": "r²SCAN", "starting_structure": "a calculated one from the Alexandria database"}, "ground_state": {"method": "r²SCAN", "program": "our DFT code", "energy_above_hull_meV_per_atom": 10, "magnetic_order": "none"}, "notes_on_the_results": {"notes": ["Within 1.5 eV of the Fermi level the density of states, per eV and atom and averaged over about 0.1 eV, is highest (1.96) at the lower end of that range. Within 1.5 eV of the Fermi level it is lowest (0.096) at +0.95 eV."]}, "run_times": {"this_property": ["Our DFT code, r²SCAN single point with density of states (8 atoms, 405 k-points, 2,304-point k-mesh for the density of states): 26 s on 16 vCPUs (AMD EPYC)."]}}